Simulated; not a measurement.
{"formula": "BaAl", "space_group": "R-3m", "property": "optical response and colour of a metal", "method": {"name": "r²SCAN+rVV10", "program": "dft", "known_error": "In our tests on 21 metals, its reflectance near 633 nm missed the measured one by 4 percentage points in the median, but by 19 to 28 in copper, TiN and AuAl₂, and in an earlier test by 38 in VN."}, "notes": ["The spectrum is that of independent particles, without local fields or spin–orbit coupling. The free electrons' damping isn't calculated, but taken as 0.1 eV. The transitions between bands are smeared by 0.1 eV, and their lifetimes, which would smooth peaks and dips, are left out.", "A reflectance is a flat surface's at normal incidence, and the colour is that of its mirror reflection in daylight. They and ε are means over polarisations. The film is free-standing and has that mean ε, and the sunlight is AM1.5G. The sphere is far smaller than the wavelength, and a value for a range is a mean over photon energy.", "Local fields would change ε most for light polarised perpendicular to its layers.", "The lowest plasmon is taken as the first energy at which ε₁ rises through zero with an ε₂ under 2, or under 5 if that zero is sharp. The strongest peak of energy loss can lie far higher. Over 8 eV ε₁ often grazes zero, so the plasmon can be many eV wide, and another zero could have counted. Its energy hasn't been tested against measurement."], "caution": "The crystal's structure or ground state is in some doubt; see the notes after the results.", "structure": {"cell": {"a": 4.57, "c": 27.737}, "sites": [["Ba", "6c", 0, 0, 0.0878], ["Al", "6c", 0, 0, 0.3332]], "relaxed_in": "r²SCAN+rVV10", "starting_structure": "a calculated one from the Alexandria database"}, "values": {"unscreened_plasma_energy_of_free_electrons_eV": 1.58, "least_unscreened_plasma_energy_over_polarisations_eV": 1.48, "polarisation_of_plasmon_and_onset": "none, as they are those of the mean ε", "lowest_plasmon_eV": 9.11, "interband_onset_eV": null, "reflectance_percent": {"450 nm": 42, "550 nm": 45, "633 nm": 47, "650 nm": 46}, "permittivity_at_633_nm": {"ε1": -2.0, "ε2": 14}, "interband_ε2": {"0.5 eV": 34, "0.75 eV": 23, "1 eV": 18, "1.25 eV": 20, "1.5 eV": 14, "2 eV": 13, "3 eV": 5.2, "5 eV": 3.6}, "plasmonic_quality_−ε1/ε2_at_633_nm": 0.14, "colour_CIELAB": {"L*": 73, "a*": -3, "b*": 5, "C*": 5}, "sunlight_absorbed_by_an_opaque_piece_percent": 53, "daylight_through_a_10_nm_film_percent": 41, "width_of_hyperbolic_range_eV": 0.0, "absorption_of_a_small_sphere_in_water_um2_per_um3": {"400 to 700 nm": 28, "700 to 1350 nm": 8.8}, "mean_interband_ε2_from_800_to_2500_nm": 21}, "ground_state": {"method": "r²SCAN+rVV10", "program": "dft", "energy_above_hull_meV_per_atom": 28, "magnetic_order": "none"}, "notes_on_the_results": {"notes": ["The free electrons' plasma energy is 1.58 eV (1.6 across c and 1.5 along c). The mean ε₁ first rises through zero at 0.52 eV, but with an ε₂ of 34 that is too damped to count as a plasmon. The lowest zero that is sharp, or has little loss, is the plasmon at 9.11 eV.", "Up to 8 eV, the mean ε₂ of the transitions between bands has a local peak of 8.4 at 3.7 eV. It is already over 1 at 0.3 eV, the lowest energy that is looked at, so no onset is given. A clear window, in which it stays under 1 just above the plasmon, is looked for only where the plasmon lies under 5 eV.", "At 633 nm, by axis, ε is −3.5 + 19i across c and 0.94 + 4.7i along c. Depending on the polarisation, it reflects 57% across c and 26% along c, a contrast of 31 points.", "Between 0.5 and 5 eV, a small sphere of it in water absorbs with its most prominent peak at 2.87 eV, where its cross-section for each volume is 47 μm² per μm³ and ε is −2.1 + 4.7i for the polarisation that absorbs most. By 5 eV that cross-section has risen further, to 134. The sphere's plasmon needs ε₁ near −3.5 and a small ε₂.", "From 1.90 eV to 3.09 eV, ε₁ is negative for one polarisation and positive for another, and that is the widest of several such stretches. But to count as hyperbolic it has to be larger in size than ε₂ in both, and no such range is 0.05 eV wide. Within that stretch it comes nearest at 2.45 eV, where ε is −5.1 + 8.4i across c and 4.0 + 6.5i along c.", "The remaining notes are on the crystal's structure and ground state.", "Learned potentials relaxed some other structures of this formula and put them higher, and DFT didn't calculate them, so one may still be lower."]}, "run_times": {"this_property": ["r²SCAN+rVV10 single point with independent-particle optics (4 atoms, 432 k-points, 69 bands, k·p interpolation between the k-points): 33 s on 4 vCPUs (Intel Xeon)."]}}